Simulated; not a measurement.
{"formula": "Na2LuWO4(PO4)", "space_group": "Ibca", "property": "effective masses", "method": {"name": "r²SCAN without spin–orbit coupling or phonons, as the bare bands' conductivity masses, averaged over each edge's carriers at 300 K", "program": "The DFT code and BoltzTraP2 26.3.1"}, "notes": ["A carrier's mass is the harmonic mean over directions.", "The distance to the next band is the least at one k-point, among the states within 0.1 eV of the edge.", "r²SCAN puts lutetium's filled 4f level too high, so it may form the valence top here or mix into it, where a real crystal's doesn't.", "Coordinates of k are in the reciprocal axes of the conventional cell.", "The remaining notes are on the crystal's structure and ground state.", "In a wide-gap oxide of Ti, V, Nb, Ta, Mo or W, the gap in r²SCAN is typically 0 to 15% below the measured edge of absorption, by our tests."], "caution": "Some of these results are doubtful; see the notes after them.", "values": {"electron_mass_mₑ": 4.2, "electron_masses_by_direction_mₑ": {"along a": 2.1, "along c": 8.2, "along b": 9.3}, "electron_density_of_states_mass_mₑ": 4.9, "effective_density_of_conduction_states_at_300_K_per_cm3": 2.7e+20, "conduction_bottom_at": "zone-boundary point k = (0, 0, 1)", "distance_to_the_next_conduction_band_eV": 0.0, "hole_mass_mₑ": 9.9, "hole_masses_by_direction_mₑ": {"along a": 4.6, "along b": 15, "along c": 47}, "hole_density_of_states_mass_mₑ": 11, "effective_density_of_valence_states_at_300_K_per_cm3": 8.9e+20, "valence_top_at": "zone-boundary point k = (0, 0, 1)", "distance_to_the_next_valence_band_eV": 0.0}, "structure": {"cell": {"a": 6.776, "b": 11.983, "c": 17.966}, "sites": [["Na", "16f", 0.0055, 0.0573, 0.1542], ["Lu", "8d", 0.25, 0.3211, 0], ["W", "8e", 0, 0.25, 0.324], ["P", "8d", 0.25, 0.0679, 0], ["O", "16f", 0.041, 0.1292, 0.7697], ["O", "16f", 0.0728, 0.1484, 0.0065], ["O", "16f", 0.2146, 0.2268, 0.3804], ["O", "16f", 0.2409, 0.0086, 0.5683]], "relaxed_in": "r²SCAN", "starting_structure": "a calculated one from the Materials Project"}, "ground_state": {"method": "r²SCAN", "program": "dft", "energy_above_hull_meV_per_atom": 21, "magnetic_order": "none"}, "notes_on_the_results": {"notes": ["HSE06 puts the conduction bottom at Γ, so the electrons' masses may differ from these.", "HSE06 puts the valence top at Γ, so the holes' masses may differ from these."], "on_the_method": {"known_error": "We have no test on bands as narrow as its electrons' and holes', whose masses depend strongly on the functional, and whose real carriers often hop as small polarons."}}, "run_times": {"this_property": ["r²SCAN single point with band energies, 5 runs (52 atoms, 16 k-points): from 13 s (bands at 17 k-points) to 4.1 min (bands at 320 k-points) on 16 vCPUs (AMD EPYC), summing to 7.5 min.", "BoltzTraP2, band interpolation and Boltzmann transport (52 atoms, 25 bands, 194 irreducible k-points): 7 s on 4 vCPUs (AMD EPYC).", "Together these used 2.0 vCPU-hours."]}}